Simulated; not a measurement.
{"formula": "Ag4ZnF7", "space_group": "C2/m", "property": "Bader charges", "method": {"name": "r²SCAN, with Bader's analysis of the density", "program": "our DFT code", "known_error": "In our tests on over 100 crystals, our DFT code's and VASP's mean charges of an element differed by 0.01 e in the median, and by about 0.3 e at most, in perchlorates, where our DFT code's match a calculation with all the electrons."}, "notes": ["Sites are numbered by element in the order of the structure's list, and are given only where an element's atoms differ by 0.05 e or more.", "A Bader charge is not an oxidation state: in a salt it's usually smaller, and in an alloy it also counts how the atoms share the space.", "Our own script averages the atoms' charges, and gives any maximum of the density on a bond between two like atoms of a non-metal or metalloid to those atoms.", "Electrons between the atoms, as in an electride, count as an atom's unless the density has a maximum there.", "The remaining notes are on the crystal's structure and ground state.", "Without a U, r²SCAN can turn an insulating oxide or halide with moments into a metal.", "r²SCAN can give a metal moments that are too large, or that the real one lacks, and can choose the wrong order."], "caution": "The crystal's structure or ground state is in some doubt; see the notes after the results.", "values": {"mean_charges_e": {"Ag": 0.89, "Zn": 1.51, "F": -0.73}, "charges_of_unlike_sites_e": {"F1": -0.78, "F2": -0.73, "F3": -0.73, "F4": -0.7}, "mean_basin_volumes_Å3": {"Ag": 16.9, "Zn": 8.0, "F": 12.1}}, "structure": {"cell": {"a": 16.028, "b": 3.807, "c": 5.441, "beta": 105.18}, "sites": [["Ag", "4i", 0.3088, 0, 0.8334], ["Ag", "4i", 0.4113, 0, 0.3988], ["Zn", "2a", 0, 0, 0], ["F", "2b", 0, 0.5, 0], ["F", "4i", 0.0701, 0, 0.3663], ["F", "4i", 0.1183, 0, -0.0924], ["F", "4i", 0.2636, 0, 0.3033]], "relaxed_in": "r²SCAN", "starting_structure": "a calculated one from the Alexandria database"}, "ground_state": {"method": "r²SCAN", "program": "our DFT code", "energy_above_hull_meV_per_atom": 47, "magnetic_order": "ferromagnetic", "kind_of_order_is_decided_in_this_method": false}, "notes_on_the_results": {"notes": ["The remaining notes are on the crystal's structure and ground state.", "The crystal's relaxation moved far from the starting structure.", "The magnetic order is undecided, since the lowest states are too close to rank with confidence.", "The ground state's Fermi level lies about 0.3 eV below a gap of about 1.1 eV, with 1 hole between them for every 12 atoms."]}, "run_times": {"this_property": ["Our DFT code, r²SCAN single point with Bader charges (12 atoms, 800 k-points, spin-polarised): 63 s on 16 vCPUs (AMD EPYC)."]}}